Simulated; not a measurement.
{"material": "amorphous Si₆₁Al₂₇B₁₂ oxide", "nominal_atomic_percent": {"Al": 9.63, "B": 4.28, "O": 64.35, "Si": 21.75}, "how_its_cells_were_made": "The learned potential PET-MAD-S 1.6 cooled 6 melts of about 101 atoms (starting temperature 4400 to 4500 K) at 120 K/ps, with its pressure corrected to DFT's, to 45% of their starting temperature, and then to 300 K in a few ps. VASP, in r²SCAN+rVV10 without spin, then relaxed each glass's atoms and volume at 0 K. Springs kept the hot anions from pairing. So fast a quench leaves more disorder than a real glass has, and the composition may really crystallise or unmix.", "cell": "Number 3 of 6. One cell's values scatter about the glass's.", "atoms_in_the_cell": {"Al": 10, "B": 4, "O": 65, "Si": 22}, "structure": {"method": "A learned potential's quench, last relaxed in r²SCAN+rVV10 by our DFT code.", "cubic_cell_side_angstrom": 11.205, "positions_angstrom": {"Al": [[5.23, 1.43, 3.27], [10.87, 2.75, 10.77], [3.77, 1.99, 0.77], [6.97, 0.45, 1.26], [0.36, 1.46, 8.05], [3.46, 2.03, 9.18], [8.62, 5.84, 8.56], [8.18, 4.47, 3.69], [7.19, 8.18, 0.99], [1.02, 5.69, 0.17]], "B": [[4.76, 10.13, 5.89], [10.1, 10.06, 8.85], [10.75, 4.18, 9.04], [3.03, 9.85, 7.46]], "O": [[2.56, 5.79, 10.61], [6.42, 9.82, 1.03], [8.33, 3.21, 2.59], [8.53, 6.15, 3.58], [7.48, 4.71, 0.68], [9.09, 6.87, 9.88], [1.27, 7.82, 5.74], [11.05, 1.27, 6.44], [7.13, 0.11, 7.94], [1.29, 4.9, 1.71], [5.12, 5.13, 10.95], [1.97, 3.24, 3.76], [6.7, 7.11, 11.01], [10.72, 2.77, 8.93], [10.35, 9.12, 9.79], [0.96, 0.94, 3.97], [6.65, 2.14, 6.47], [4.85, 2.88, 2.01], [4.99, 1.78, 8.46], [6.87, 8.89, 7.08], [3.92, 9.29, 6.59], [7.23, 5.06, 9.28], [9.3, 9.95, 7.76], [11.1, 10.15, 5.22], [3.52, 10.23, 8.66], [9.37, 2.91, 0.23], [6.28, 5.2, 3.2], [10.83, 0.03, 9.19], [4.15, 9.6, 11.09], [5.1, 0.14, 6.35], [9.56, 0.95, 4.28], [2.35, 9.77, 4.38], [5.02, 9.76, 4.6], [3.94, 4.78, 8.58], [3.53, 7.47, 4.33], [5.39, 6.78, 7.45], [0.6, 1.38, 11.1], [8.94, 10.03, 2.95], [10.92, 10.33, 0.92], [3.69, 4.99, 3.0], [7.74, 4.12, 5.3], [8.09, 6.6, 7.12], [3.99, 9.19, 2.36], [5.23, 4.42, 6.34], [1.66, 10.19, 10.51], [8.54, 0.0, 0.66], [3.67, 1.14, 3.98], [1.54, 5.75, 4.22], [6.98, 0.6, 3.21], [6.69, 7.81, 2.58], [0.07, 7.15, 0.18], [5.55, 3.04, 4.24], [3.07, 5.94, 6.42], [2.01, 1.7, 8.37], [2.42, 1.62, 1.77], [3.59, 0.83, 10.55], [9.0, 8.56, 0.75], [4.98, 0.44, 1.59], [1.75, 10.03, 7.05], [7.95, 10.53, 5.46], [6.48, 7.13, 5.1], [6.9, 2.07, 0.66], [3.47, 3.22, 10.58], [0.17, 4.44, 10.32], [10.13, 4.99, 8.24]], "Si": [[2.27, 1.69, 3.37], [3.75, 4.83, 10.2], [4.41, 5.51, 7.22], [7.02, 6.7, 3.65], [6.68, 5.52, 10.72], [4.81, 10.01, 1.28], [2.06, 4.71, 3.1], [5.04, 4.15, 3.03], [3.72, 9.02, 3.94], [2.36, 6.73, 5.2], [5.92, 1.06, 7.4], [8.32, 11.15, 4.01], [1.28, 9.43, 5.57], [7.85, 10.16, 7.04], [6.34, 3.48, 5.68], [8.01, 3.2, 1.0], [3.19, 10.5, 10.19], [9.4, 10.1, 1.39], [10.98, 0.59, 5.0], [0.36, 11.06, 10.81], [6.75, 7.3, 6.7], [10.0, 7.8, 10.72]]}}, "density": {"method": "The volume that VASP's r²SCAN+rVV10 gave after the learned potential's quench.", "known_error": "It was 4% from the measured density (root mean square) in 45 oxide glasses and dense films.", "g_per_cm3": 2.33}, "thermal_conductivity": {"method": "Calculated by the harmonic theory of Allen and Feldman, in r²SCAN+rVV10 without spin, by our plane-wave PAW DFT code. That relaxed the cell's atoms again at its volume, to 0.003 eV/Å, and found its force constants by perturbation theory, at 500 eV and Γ. They were interpolated to 4×4×4 wavevectors, with the long-ranged forces of the Born charges. A mode's diffusivity sums its couplings to the others by the heat flux, and we gave that sum's delta function a Gaussian's standard deviation of 1.5 meV, which is four spacings of the lower half of the modes. The modes have Bose–Einstein statistics, and the structure is frozen at every temperature. Anharmonicity, the long free paths of sound waves, any electrons' heat and a film's interfaces are left out.", "known_error": "It usually reads low, and it failed its check on films. For about 55 bulk oxide glasses at room temperature, it gave a median 0.8 of the measured value, and 0.65 to 1.1 for eight in ten. About a quarter of those were measured as diffusivities, which we multiplied by our own heat capacities. For 19 oxide and nitride films the median was 0.8 too, but that range was 0.5 to 1.6, and it predicted the changes between one laboratory's films no better than assuming none. In–Zn and In–Ga–Zn oxides read 0.45 to 0.75, and no oxide of Hf or Zr could be checked. Other temperatures are nearly unchecked, and the cold values can be much lower still, as Si₃N₄'s was at 100 K.", "at_300_k_w_per_m_k": 0.871, "along_x_y_and_z_at_300_k_w_per_m_k": [0.785, 0.854, 0.975], "by_temperature_w_per_m_k": {"100 K": 0.419, "150 K": 0.592, "200 K": 0.715, "250 K": 0.804, "300 K": 0.871, "400 K": 0.963, "500 K": 1.02, "600 K": 1.06}}, "dielectric_response": {"method": "Perturbation theory in r²SCAN+rVV10 by our DFT code, on a shifted 2×2×2 mesh, with the ions' part from the harmonic modes at Γ. One soft mode can dominate that part in a cell.", "known_error": "These weren't themselves checked against measurements. In 356 oxide cells both constants were a median 2% above those of a method in VASP, whose static constant erred by about 25% against measured oxides. That one was 1.6 to 1.8 times too high for five of nine films with much La or Zr, and only 0.4 to 0.6 of the four highest measured constants, those of Nb₂O₅, SrTa₂O₆, LaLuO₃ and a bismuth borate.", "electronic_dielectric_constant": 2.25, "static_dielectric_constant": 4.6, "mean_born_charges_e": {"Al": 2.67, "B": 2.15, "O": -1.62, "Si": 3.19}}, "run_times": ["r²SCAN+rVV10 relaxation, perturbation theory with a field and Allen–Feldman sums in our DFT code (101 atoms): 442 s on 16 vCPUs (AMD EPYC)."]}